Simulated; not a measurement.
{"formula": "BaPdZn11", "space_group": "C2/m", "property": "plasma frequency and Fermi velocity", "method": {"name": "r²SCAN", "program": "The DFT code and BoltzTraP2 26.3.1", "known_error": "In our tests on 28 metals, its plasma frequencies missed the measured ones by 13% in the median and were mostly too high, most of all in the magnets Fe and FeSn, at 1.7 and 2.6 times the measured."}, "notes": ["BoltzTraP2 interpolated the bands from 15810 irreducible k-points. The sums over the Fermi surface are at 300 K, without spin–orbit coupling. The plasma frequency is Drude's, unscreened. All electrons are taken to have one mean free path λ, which isn't calculated. Correlations that make electrons heavier are left out."], "values": {"plasma_frequency_eV": 5.15, "rms_fermi_velocity_1e5_m_per_s": 6.43, "resistivity_times_mean_free_path_1e-16_ohm_m2": 13.2, "lowest_plasma_frequency_eV": 4.5, "highest_plasma_frequency_eV": 6.0, "resistivity_times_mean_free_path_along_best_axis_1e-16_ohm_m2": 10.5, "resistivity_times_mean_free_path_along_worst_axis_1e-16_ohm_m2": 15.1}, "structure": {"cell": {"a": 5.056, "b": 13.145, "c": 7.004, "beta": 110.99}, "sites": [["Ba", "2a", 0, 0, 0], ["Pd", "2d", 0, 0.5, 0.5], ["Zn", "2c", 0, 0, 0.5], ["Zn", "4e", 0.25, 0.25, 0], ["Zn", "8j", 0.1218, 0.3763, 0.2462], ["Zn", "8j", 0.1851, 0.1775, 0.3602]], "relaxed_in": "r²SCAN", "starting_structure": "a calculated one from the Alexandria database"}, "ground_state": {"method": "r²SCAN", "program": "dft", "energy_above_hull_meV_per_atom": 98, "magnetic_order": "none"}, "notes_on_the_results": {"notes": ["The plasma frequency is 6.00 eV at 7° from a, 4.82 at 7° from the normal to the ab plane and 4.50 along b, with a root mean square of 5.15. On their own k-mesh, these sums have 0.41 states per eV and atom at the Fermi level.", "The resistivity times λ is 10.5 × 10⁻¹⁶ Ω m² at 7° from a and 15.1 across that direction, with a harmonic mean of 13.2."]}, "run_times": {"this_property": ["r²SCAN single point with band energies, 20 runs (13 atoms, 225 k-points): from 13 s (bands at 114 k-points) to 97 s (bands at 1,976 k-points) on 16 vCPUs, summing to 16 min.", "BoltzTraP2, band interpolation and Boltzmann transport, 4 runs (13 atoms, 6 bands): from 9 s (114 irreducible k-points) to 34 s (2,051 irreducible k-points) on 4 vCPUs (AMD EPYC), summing to 65 s.", "BoltzTraP2, band interpolation and Boltzmann transport, 2 runs (13 atoms, 6 bands): 1.9 min (5,863 irreducible k-points) and 15 min (15,810 irreducible k-points) on 32 vCPUs.", "Together these used 13 vCPU-hours."]}}